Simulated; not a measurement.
{"material": "La7Ni16", "space_group": "I-42m (121)", "method": "Plane-wave PAW DFT in our DFT code, on a perfect, fully ordered crystal, which may really be disordered, or stable only at another pressure or temperature. The main method, r²SCAN, relaxed it at 0 K within its space group, and searched its primitive cell for a lower electronic or magnetic state. Its Fermi surface is in r²SCAN, PBEsol, LAK (the meta-GGA of Lebeda, Aschebrock and Kümmel), HSE06 and r²SCAN with spin–orbit coupling, all from that structure and any moments, with no further search. Spin–orbit coupling is left out unless it's named. The interpolated bands were cut into sheets at a row of energies, for a thermal mean at 295 K, and Chambers's formula was summed over the electrons' semiclassical orbits on them, without magnetic breakdown. Except in any section on phonons, the scattering isn't calculated. Every state is assumed to have either the same mean free path λ or the same relaxation time, whose size then cancels from the weak-field Hall coefficient. In r²SCAN, PBEsol, LAK, HSE06 and r²SCAN with spin–orbit coupling the sheets are the program's coarser ones, since the run with the usual ones failed. The Hall tensors for assumed scattering in r²SCAN, PBEsol, LAK, HSE06 and r²SCAN with spin–orbit coupling, at 295 K, and any bands' parts of them, come instead from further runs, in which our own code summed the weak-field limit of Chambers's formula over the sheets' triangles, with no orbits. Those sheets were cut at the usual accuracy.", "definitions": "The Hall tensor R is that of E = (R B) × J, and is negative for electrons. Its mean is a third of its trace. The Hall density is 1/|eR|, from that mean, and counts the carriers only for a single round pocket. ρλ is the resistivity times an equal path, and its mean is that of the mean conductivity. The Hall mobility is the size of the mean R over the mean resistivity, so in an anisotropic metal it mixes directions. It's left out where the anisotropy is extreme, or puts it above the mobility for every choice of axes. The ballistic conductance is per area of the named plane. x lies along a, y in the plane of a and b, and z at right angles to both.", "tests": "Our tests, as shares of a Hall tensor's largest component (or of 0.5e-10 m³/C, if that is more), for assumed scattering: in the main method, finer meshes and sheets moved about 4,000 metals' tensors at 0 K by a median 0.3%, about one in 100 by over 10%, and the worst by 56%. Our own sum over the triangles stands in for the orbits where the usual sheets failed, where ρλ differs over tenfold between directions, or where the tensors at 0 and 295 K lie very far apart. In PBEsol, VASP with BoltzTraP2 repeated 131 cells of up to 8 atoms within a median 2.5% for equal paths and 5% for equal times, though a tenth were over about 20% off, and the worst 73%. The finer settings moved the mean transverse magnetoresistance at 100 T nm by a median 0.3% of itself and up to 20%, where it's over 0.001%. HSE06's k-mesh is twice as coarse as the others', and neither it nor the phonons' meshes were tested.", "lab_check": "Our Hall coefficients missed their lab check, which was fixed beforehand for equal paths. In 15 nonmagnetic compounds at room temperature, two of them silicides and none an aluminide, the main method's differed from the measured ones by a median 59%, with one sign wrong, and 5 of 14 elements' signs were wrong too. For equal times the compounds' differed by 57%, with no sign wrong. With the phonons' own scattering they differed by 39%, with no sign wrong, in the 14 that gave a value. Most of the measurements are of films or were read off figures, and three doubtful ones were left out. Other studies of three of our worst misses, which we looked for only afterwards, differ from those used by up to tenfold and lie nearer to ours, so these figures may overstate our errors up to twofold.", "series": ["The La–Ni system: Hall coefficients"], "doubts": ["Some of these results are doubtful; see the notes after them."], "with_the_phonons'_scattering": "Its phonons weren't calculated, so its stability is unchecked too.", "Hall_coefficient_at_295_K_for_assumed_scattering_1e-10_m3_C": {"r²SCAN": {"equal_mean_free_paths": {"field along a": 4.2, "field along c": 2.41, "mean": 3.6}, "equal_relaxation_times": {"field along a": 8.48, "field along c": 1.76, "mean": 6.24}}, "PBEsol": {"equal_mean_free_paths": {"field along a": 3.21, "field along c": 3.21, "mean": 3.21}, "equal_relaxation_times": {"field along a": 8.08, "field along c": 4.08, "mean": 6.74}}, "LAK": {"equal_mean_free_paths": {"field along a": 4.47, "field along c": 4.25, "mean": 4.39}, "equal_relaxation_times": {"field along a": 7.23, "field along c": 4.65, "mean": 6.37}}, "HSE06": {"equal_mean_free_paths": {"field along a": 8.51, "field along c": 12.3, "mean": 9.78}, "equal_relaxation_times": {"field along a": 14.4, "field along c": 15.4, "mean": 14.7}}, "r²SCAN with spin–orbit coupling": {"equal_mean_free_paths": {"field along a": 4.47, "field along c": 3.15, "mean": 4.03}, "equal_relaxation_times": {"field along a": 8.57, "field along c": 3.46, "mean": 6.87}}}, "its_mean_for_equal_paths": {"sign": "All 5 methods with a value have it positive, though they share that assumption.", "range_across_methods_1e-10_m3_C": 6.57, "as_percent_of_their_mean_size": 130.0}, "from_that_mean": {"r²SCAN": {"sign": "as of holes", "Hall_density_1e22_per_cm3": 1.73, "Hall_density_per_atom": 0.286, "Hall_mobility_for_each_nm_of_path_cm2_V_s": 1.11}, "PBEsol": {"sign": "as of holes", "Hall_density_1e22_per_cm3": 1.94, "Hall_density_per_atom": 0.321, "Hall_mobility_for_each_nm_of_path_cm2_V_s": 0.982}, "LAK": {"sign": "as of holes", "Hall_density_1e22_per_cm3": 1.42, "Hall_density_per_atom": 0.235, "Hall_mobility_for_each_nm_of_path_cm2_V_s": 1.34}, "HSE06": {"sign": "as of holes", "Hall_density_1e22_per_cm3": 0.638, "Hall_density_per_atom": 0.105, "Hall_mobility_for_each_nm_of_path_cm2_V_s": 2.97}, "r²SCAN with spin–orbit coupling": {"sign": "as of holes", "Hall_density_1e22_per_cm3": 1.55, "Hall_density_per_atom": 0.256, "Hall_mobility_for_each_nm_of_path_cm2_V_s": 1.22}}, "by_band_in_r²SCAN_for_equal_paths": {"about": "The bands near the Fermi level, upwards in energy, but for those with next to no part. Two that a screw axis sticks together on a face of the zone count as one.", "bands": [{"percent_of_the_conductivity": 0.0, "part_of_the_mean_Hall_coefficient_1e-10_m3_C": 0.006}, {"percent_of_the_conductivity": 0.0, "part_of_the_mean_Hall_coefficient_1e-10_m3_C": 0.026}, {"percent_of_the_conductivity": 0.3, "part_of_the_mean_Hall_coefficient_1e-10_m3_C": 0.18}, {"percent_of_the_conductivity": 12.4, "part_of_the_mean_Hall_coefficient_1e-10_m3_C": 4.53}, {"percent_of_the_conductivity": 81.8, "part_of_the_mean_Hall_coefficient_1e-10_m3_C": 2.4}, {"percent_of_the_conductivity": 5.4, "part_of_the_mean_Hall_coefficient_1e-10_m3_C": -3.44}, {"percent_of_the_conductivity": 0.1, "part_of_the_mean_Hall_coefficient_1e-10_m3_C": -0.102}]}, "magnetoresistance": {"about": "The rise of the resistivity in a field, in % and to no finer than 0.001, for equal paths. It depends only on the field times the path. A mean is over fields and currents along x, y and z. These values have no lab check.", "transverse_mean": {"r²SCAN": {"100 T nm": 4.1, "1000 T nm": 100.0}, "PBEsol": {"100 T nm": 4.3, "1000 T nm": 100.0}, "LAK": {"100 T nm": 3.9, "1000 T nm": 97.0}, "HSE06": {"100 T nm": 3.3, "1000 T nm": 82.0}, "r²SCAN with spin–orbit coupling": {"100 T nm": 3.9, "1000 T nm": 98.0}}, "longitudinal_mean": {"r²SCAN": {"100 T nm": 2.1, "1000 T nm": 38.0}, "PBEsol": {"100 T nm": 2.1, "1000 T nm": 35.0}, "LAK": {"100 T nm": 2.0, "1000 T nm": 37.0}, "HSE06": {"100 T nm": 1.6, "1000 T nm": 25.0}, "r²SCAN with spin–orbit coupling": {"100 T nm": 2.0, "1000 T nm": 37.0}}, "in_r²SCAN_at_100_T_nm": {"field along x": {"current along x": 2.2, "current along y": 3.5, "current along z": 4.9}, "field along y": {"current along x": 3.5, "current along y": 2.2, "current along z": 4.9}, "field along z": {"current along x": 4.0, "current along y": 4.0, "current along z": 2.0}}}, "Fermi_surface": {"r²SCAN": {"rho_lambda_1e-16_ohm_m2": {"along a": 33.4, "along c": 30.3, "mean": 32.3}, "mean_speed_1e5_m_s": 1.9, "ballistic_conductance_1e15_S_m2": {"(001)": 0.23, "(100)": 0.22, "(110)": 0.225, "(101)": 0.229, "(111)": 0.23}}, "PBEsol": {"rho_lambda_1e-16_ohm_m2": {"along a": 33.2, "along c": 31.7, "mean": 32.7}, "mean_speed_1e5_m_s": 1.81, "ballistic_conductance_1e15_S_m2": {"(001)": 0.22, "(100)": 0.219, "(110)": 0.225, "(101)": 0.228, "(111)": 0.229}}, "LAK": {"rho_lambda_1e-16_ohm_m2": {"along a": 34.0, "along c": 30.4, "mean": 32.7}, "mean_speed_1e5_m_s": 1.84, "ballistic_conductance_1e15_S_m2": {"(001)": 0.231, "(100)": 0.217, "(110)": 0.224, "(101)": 0.226, "(111)": 0.227}}, "HSE06": {"rho_lambda_1e-16_ohm_m2": {"along a": 32.2, "along c": 34.5, "mean": 32.9}, "mean_speed_1e5_m_s": 2.63, "ballistic_conductance_1e15_S_m2": {"(001)": 0.206, "(100)": 0.223, "(110)": 0.226, "(101)": 0.23, "(111)": 0.23}}, "r²SCAN with spin–orbit coupling": {"rho_lambda_1e-16_ohm_m2": {"along a": 34.1, "along c": 31.1, "mean": 33.1}, "mean_speed_1e5_m_s": 1.85, "ballistic_conductance_1e15_S_m2": {"(001)": 0.224, "(100)": 0.216, "(110)": 0.22, "(101)": 0.225, "(111)": 0.225}}}, "at_0_K": {"Hall_coefficient_1e-10_m3_C": {"r²SCAN": {"equal_mean_free_paths": {"field along a": 5.09, "field along c": 7.45, "mean": 5.88}, "equal_relaxation_times": {"field along a": 8.91, "field along c": 4.04, "mean": 7.29}}}, "largest_change_of_a_component_with_finer_meshes_and_sheets_in_r²SCAN": {"equal_mean_free_paths": {"1e-10_m3_C": 0.041, "percent_of_the_largest_component": 0.5}, "equal_relaxation_times": {"1e-10_m3_C": 0.023, "percent_of_the_largest_component": 0.3}}}, "copper_calculated_likewise": {"Hall_coefficient_at_295_K_1e-10_m3_C": {"with_the_phonons'_scattering": {"r²SCAN": -0.399, "PBEsol": -0.389, "RPBE": -0.477}, "equal_mean_free_paths": {"r²SCAN": -0.357, "PBEsol": -0.358, "LAK": -0.35, "HSE06": -0.375}, "equal_relaxation_times": {"r²SCAN": -0.452, "PBEsol": -0.453, "LAK": -0.444, "HSE06": -0.472}}, "transverse_magnetoresistance_at_100_T_nm_percent": {"r²SCAN": 0.027, "PBEsol": 0.027, "LAK": 0.027, "HSE06": 0.028}}, "structure_in_r²SCAN": {"conventional_cell": {"lengths_A": [7.2678, 7.2678, 14.379], "angles_deg": [90.0, 90.0, 90.0]}, "primitive_vectors_A": [[-3.6339, 3.6339, 7.1895], [3.6339, -3.6339, 7.1895], [3.6339, 3.6339, -7.1895]], "fractional_sites": [["La", 0.0, 0.0, 0.0], ["La", 0.75, 0.25, 0.5], ["La", 0.25, 0.75, 0.5], ["La", 0.5937, 0.5937, 0.3933], ["La", 0.2003, 0.2003, 0.6067], ["La", 0.4063, 0.7997, 0.0], ["La", 0.7997, 0.4063, 0.0], ["Ni", 0.3035, 0.3035, 0.2364], ["Ni", 0.0671, 0.0671, 0.7636], ["Ni", 0.6965, 0.9329, 0.0], ["Ni", 0.9329, 0.6965, 0.0], ["Ni", 0.8363, 0.8363, 0.2762], ["Ni", 0.5602, 0.5602, 0.7238], ["Ni", 0.1637, 0.4398, 0.0], ["Ni", 0.4398, 0.1637, 0.0], ["Ni", 0.4338, 0.1832, 0.486], ["Ni", 0.6972, 0.9478, 0.514], ["Ni", 0.8168, 0.3028, 0.2506], ["Ni", 0.0522, 0.5662, 0.7494], ["Ni", 0.3028, 0.8168, 0.2506], ["Ni", 0.5662, 0.0522, 0.7494], ["Ni", 0.9478, 0.6972, 0.514], ["Ni", 0.1832, 0.4338, 0.486]]}, "notes_on_the_results": {"doubts": ["In HSE06 the program warned of a possible lower state, with a gap or unpaired spins, though true metals can get that warning too. None was searched for.", "In PBEsol the Hall tensor's terms change sharply with energy, which our row of energies may not resolve, so at 295 K it may be 10% off or more."]}, "run_times": ["relaxation of the crystal in our DFT code, with no result as it ran out of memory: 297 s on 32 vCPUs (AMD EPYC 9755).", "r²SCAN relaxation of the crystal, with a search for lower electronic states, in our DFT code (23 atoms): 158 s on one H100.", "r²SCAN Fermi sheets at 295 K, with their orbits in a magnetic field, in our DFT code, in which at least one calculation stopped for want of memory: 405 s on 16 vCPUs (AMD EPYC).", "r²SCAN Fermi sheets at 295 K, with their orbits in a magnetic field, in our DFT code (23 atoms): 270 s on 16 vCPUs (AMD EPYC).", "r²SCAN Fermi sheets at 0 K, with their orbits in a magnetic field, in our DFT code, 2 runs (23 atoms): 324 to 955 s each on 16 vCPUs (Intel Xeon).", "PBEsol Fermi sheets at 295 K, with their orbits in a magnetic field, in our DFT code, in which at least one calculation stopped for want of memory: 358 s on 16 vCPUs (AMD EPYC).", "PBEsol Fermi sheets at 295 K, with their orbits in a magnetic field, in our DFT code (23 atoms): 279 s on 16 vCPUs (Intel Xeon).", "LAK Fermi sheets at 295 K, with their orbits in a magnetic field, in our DFT code, in which at least one calculation stopped for want of memory: 762 s on 16 vCPUs (Intel Xeon).", "LAK Fermi sheets at 295 K, with their orbits in a magnetic field, in our DFT code (23 atoms): 161 s on 16 vCPUs (AMD EPYC).", "HSE06 Fermi sheets at 295 K, with their orbits in a magnetic field, in our DFT code, in which at least one calculation stopped for want of memory: 1,401 s on 16 vCPUs (Intel Xeon).", "HSE06 Fermi sheets at 295 K, with their orbits in a magnetic field, in our DFT code (23 atoms): 337 s on 16 vCPUs (AMD EPYC).", "r²SCAN with spin–orbit coupling Fermi sheets at 295 K, with their orbits in a magnetic field, in our DFT code, in which at least one calculation stopped for want of memory, 2 runs: 291 to 313 s each on 16 vCPUs (AMD EPYC).", "r²SCAN with spin–orbit coupling Fermi sheets at 295 K, with their orbits in a magnetic field, in our DFT code (23 atoms): 1,110 s on 32 vCPUs (Intel Xeon).", "r²SCAN Fermi sheets at 295 K, for the sum over their triangles, in our DFT code, in which at least one calculation stopped for want of memory: 299 s on 16 vCPUs (Intel Xeon).", "r²SCAN Fermi sheets at 295 K, for the sum over their triangles, in our DFT code (23 atoms): 1,273 s on 32 vCPUs (Intel Xeon).", "PBEsol Fermi sheets at 295 K, for the sum over their triangles, in our DFT code, in which at least one calculation stopped for want of memory: 199 s on 16 vCPUs (AMD EPYC).", "PBEsol Fermi sheets at 295 K, for the sum over their triangles, in our DFT code (23 atoms): 860 s on 32 vCPUs (Intel Xeon).", "LAK Fermi sheets at 295 K, for the sum over their triangles, in our DFT code, in which at least one calculation stopped for want of memory: 518 s on 16 vCPUs (Intel Xeon).", "LAK Fermi sheets at 295 K, for the sum over their triangles, in our DFT code (23 atoms): 655 s on 32 vCPUs (AMD EPYC).", "HSE06 Fermi sheets at 295 K, for the sum over their triangles, in our DFT code (23 atoms): 5,481 s on 16 vCPUs (Intel Xeon).", "r²SCAN with spin–orbit coupling Fermi sheets at 295 K, for the sum over their triangles, in our DFT code, in which at least one calculation stopped for want of memory: 327 s on 16 vCPUs (AMD EPYC).", "r²SCAN with spin–orbit coupling Fermi sheets at 295 K, for the sum over their triangles, in our DFT code, in which at least one calculation stopped for want of memory: 1,156 s on 32 vCPUs (Intel Xeon).", "r²SCAN with spin–orbit coupling Fermi sheets at 295 K, for the sum over their triangles, in our DFT code (23 atoms): 5,777 s on 32 vCPUs (AMD EPYC)."]}